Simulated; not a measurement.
{"formula": "Fe2B2O5", "space_group": "P1", "property": "orbital make-up of the electronic states", "method": {"name": "r²SCAN+U (U = 2.5 eV on Fe), with Löwdin's projections of the states", "program": "our DFT code", "known_error": "In our tests on eleven compounds of Cr to Ni, VASP's U, which acts on other orbitals than our DFT code's, gave the d states 1 to 9 points more of the valence edge, in one made the lowest empty state another band's, and moved the d states' centre up by up to 0.4 eV and the anion's p down by up to 0.6 in the five where those were compared, while another choice of orbitals often changes a share by 10 to 60% of itself."}, "notes": ["Our DFT code projects the states on free atoms' orbitals, made orthogonal by Löwdin's method, and our own script averages over energy, so counts and shares are approximate.", "A shell's centre is the mean energy of the middle 80% of its filled states, over all its element's atoms, and its marks are the means around their 10% and 90% points. Its count includes its share of the bonds, so a formally empty shell has one too.", "What a shell has below the lowest energy that is counted, as in the 2s bands of N, O and F, is left out, so its count can be short.", "Energies are from the valence-band top, and states are counted down to −12 eV. A shell may have gaps between its marks, so its centre is a mean and needn't be a level. Weight in a distant band can pull a mark far out, and the centre too.", "The U lowers the filled states of the shell that it acts on and raises the empty ones, so these figures depend on its size.", "The shares of the highest filled and the lowest empty state are means over any states that are degenerate with them. Those within 0.3 eV can differ, since a flatter band nearby can outweigh that state.", "The rest of the states lies in shells that aren't named, such as most elements' outer s, or in no orbital, as between the atoms. Most metals' empty p shells aren't projected on, so their neighbours' counts and shares take in part of that weight.", "The remaining notes are on the crystal's structure and ground state.", "In our tests on oxides, the gap in r²SCAN with a U missed measured ones by 0.5 eV on average, and was about as often too wide as too narrow.", "r²SCAN+U can choose the wrong magnetic order, or give one to a crystal that really has none."], "caution": "The crystal's structure or ground state is in some doubt; see the notes after the results.", "values": {"filled_shells": {"Fe 3d": {"electrons_per_atom": 6.2, "centre_eV": -3.5, "lower_mark_eV": -6.3, "upper_mark_eV": -0.5}, "B 2p": {"electrons_per_atom": 1.1, "centre_eV": -6.76, "lower_mark_eV": -9.6, "upper_mark_eV": -3.9}, "O 2p": {"electrons_per_atom": 5.1, "centre_eV": -4.96, "lower_mark_eV": -8.4, "upper_mark_eV": -2.2}}, "shares_within_0.3_eV_of_the_valence_band_top_percent": {"Fe 3d": 90, "O 2p": 8, "the rest": 2}, "shares_within_0.3_eV_of_the_conduction_band_bottom_percent": {"Fe 3d": 89, "O 2p": 3, "B 2p": 2, "the rest": 6}, "shares_of_the_highest_filled_state_percent": {"Fe 3d": 88, "O 2p": 10, "the rest": 2}, "shares_of_the_lowest_empty_state_percent": {"Fe 3d": 63, "O 2p": 3, "B 2p": 1, "the rest": 33}}, "structure": {"cell": {"a": 3.167, "b": 4.977, "c": 6.44, "alpha": 68.79, "beta": 88.47, "gamma": 87.11}, "sites": [["Fe", "1a", 0, 0, 0], ["Fe", "1a", 0.4931, 0.51, 0.5945], ["B", "1a", 0.558, 0.4456, 0.1095], ["B", "1a", 0.9189, 0.0803, 0.4948], ["O", "1a", 0.0187, 0.1856, 0.6559], ["O", "1a", 0.4934, 0.7322, 0.0585], ["O", "1a", 0.5135, 0.3115, 0.9616], ["O", "1a", 0.6744, 0.2909, 0.3295], ["O", "1a", 1.0033, 0.8119, 0.4934]], "relaxed_in": "r²SCAN+U (U = 2.5 eV on Fe)", "starting_structure": "a calculated one from the Alexandria database"}, "ground_state": {"method": "r²SCAN+U", "program": "our DFT code", "energy_above_hull_meV_per_atom": 65, "magnetic_order": "antiferromagnetic"}, "notes_on_the_results": {"notes": ["The remaining notes are on the crystal's structure and ground state.", "Another structure of this formula, one from the Materials Project in space group P-1, lies 57 meV per atom below the crystal.", "The lowest calculated mixture of competing phases rests on the fitted energy of Fe, with which that metal's compounds are usually off by 0.1 eV for each of its atoms, and seldom by over 0.3. Alloys and other metal-rich compounds of Fe are left out in r²SCAN+U, and one of them might lower the mixture.", "The electrons with a U may settle in several states, and this is the lowest that a search found in this cell."]}, "run_times": {"this_property": ["Our DFT code, r²SCAN+U single point with density of states (18 atoms, 96 k-points, 972-point k-mesh for the density of states, spin-polarised): 2.8 min on 16 vCPUs (Intel Xeon)."]}}